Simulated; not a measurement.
{"formula": "MgAl6O10", "space_group": "Cm", "property": "orbital make-up of the electronic states", "method": {"name": "r²SCAN, with Löwdin's projections of the states", "program": "our DFT code", "known_error": "In our tests on 61 crystals, our DFT code and VASP agreed within 0.05 eV on a centre and 1 point on a share nine times in ten, but another choice of orbitals often changes a share by 10 to 60% of itself, and typically moves a centre by 0.1 eV, or by 0.3 for an early metal's d and 0.7 for a metal's p."}, "notes": ["Our DFT code projects the states on free atoms' orbitals, made orthogonal by Löwdin's method, and our own script averages over energy, so counts and shares are approximate.", "A shell's centre is the mean energy of the middle 80% of its filled states, over all its element's atoms, and its marks are the means around their 10% and 90% points. Its count includes its share of the bonds, so a formally empty shell has one too.", "What a shell has below the lowest energy that is counted, as in the 2s bands of N, O and F, is left out, so its count can be short.", "Energies are from the valence-band top, and states are counted down to −12 eV. A shell may have gaps between its marks, so its centre is a mean and needn't be a level. Weight in a distant band can pull a mark far out, and the centre too.", "The shares of the highest filled and the lowest empty state are means over any states that are degenerate with them. Those within 0.3 eV can differ, since a flatter band nearby can outweigh that state.", "The remaining notes are on the crystal's structure and ground state.", "The gap in r²SCAN is typically 20 to 30% too narrow, by our tests."], "caution": "Some of these results are doubtful; see the notes after them.", "values": {"filled_shells": {"Al 3p": {"electrons_per_atom": 0.7, "centre_eV": -5.58, "lower_mark_eV": -7.6, "upper_mark_eV": -3.4}, "O 2p": {"electrons_per_atom": 5.2, "centre_eV": -4.49, "lower_mark_eV": -7.4, "upper_mark_eV": -2.1}}, "shares_within_0.3_eV_of_the_valence_band_top_percent": {"O 2p": 97, "Al 3p": 1, "the rest": 2}, "shares_within_0.3_eV_of_the_conduction_band_bottom_percent": {"Al 3p": 8, "O 2p": 5, "the rest": 87}, "shares_of_the_highest_filled_state_percent": {"O 2p": 97, "Al 3p": 1, "the rest": 2}, "shares_of_the_lowest_empty_state_percent": {"Al 3p": 5, "O 2p": 2, "the rest": 93}}, "structure": {"cell": {"a": 9.711, "b": 5.671, "c": 23.301, "beta": 98.27}, "sites": [["Mg", "2a", 0.0003, 0, 0.0002], ["Mg", "2a", 0.0597, 0, 0.1562], ["Mg", "2a", 0.203, 0, 0.6025], ["Mg", "2a", 0.4093, 0, 0.2078], ["Al", "2a", 0.1501, 0, 0.3896], ["Al", "2a", 0.2662, 0, 0.7605], ["Al", "2a", 0.3224, 0, 0.9799], ["Al", "2a", 0.4691, 0, 0.3631], ["Al", "2a", 0.5254, 0, 0.5814], ["Al", "2a", 0.5301, 0, 0.0809], ["Al", "2a", 0.6046, 0, 0.8087], ["Al", "2a", 0.6632, 0, 0.9556], ["Al", "2a", 0.7327, 0, 0.6826], ["Al", "2a", 0.7343, 0, 0.1817], ["Al", "2a", 0.8079, 0, 0.4099], ["Al", "2a", 0.8667, 0, 0.5574], ["Al", "2a", 0.9365, 0, 0.284], ["Al", "2a", 0.947, 0, 0.788], ["Al", "4b", 0.0868, 0.2491, 0.4841], ["Al", "4b", 0.1871, 0.2521, 0.2838], ["Al", "4b", 0.2828, 0.2477, 0.081], ["Al", "4b", 0.3831, 0.2507, 0.8822], ["Al", "4b", 0.4854, 0.2465, 0.6825], ["O", "2a", 0.0765, 0, 0.7309], ["O", "2a", 0.0914, 0, 0.2434], ["O", "2a", 0.1719, 0, 0.521], ["O", "2a", 0.1966, 0, 0.0357], ["O", "2a", 0.2807, 0, 0.3329], ["O", "2a", 0.2951, 0, 0.8356], ["O", "2a", 0.3792, 0, 0.1255], ["O", "2a", 0.4004, 0, 0.637], ["O", "2a", 0.4758, 0, 0.9313], ["O", "2a", 0.4988, 0, 0.4381], ["O", "2a", 0.583, 0, 0.7291], ["O", "2a", 0.6053, 0, 0.2374], ["O", "2a", 0.6795, 0, 0.5332], ["O", "2a", 0.6831, 0, 0.036], ["O", "2a", 0.7862, 0, 0.3298], ["O", "2a", 0.789, 0, 0.8292], ["O", "2a", 0.8642, 0, 0.1298], ["O", "2a", 0.8873, 0, 0.6384], ["O", "2a", 0.9682, 0, 0.9191], ["O", "2a", 0.9924, 0, 0.4308], ["O", "4b", 0.0169, 0.2523, 0.8275], ["O", "4b", 0.0402, 0.2364, 0.331], ["O", "4b", 0.1274, 0.278, 0.6377], ["O", "4b", 0.1418, 0.2795, 0.1301], ["O", "4b", 0.2202, 0.2525, 0.429], ["O", "4b", 0.2494, 0.2484, 0.9354], ["O", "4b", 0.3284, 0.2783, 0.2374], ["O", "4b", 0.3387, 0.2663, 0.7291], ["O", "4b", 0.4257, 0.2239, 0.0362], ["O", "4b", 0.4527, 0.2489, 0.5371]], "relaxed_in": "r²SCAN", "starting_structure": "a calculated one from the Alexandria database"}, "ground_state": {"method": "r²SCAN", "program": "our DFT code", "energy_above_hull_meV_per_atom": 60, "magnetic_order": "none"}, "notes_on_the_results": {"notes": ["The rest of the states lies in shells that aren't named, such as most elements' outer s, or in no orbital, as between the atoms. At the conduction-band bottom it is so large that the named shells are a poor description. Most metals' empty p shells aren't projected on, so their neighbours' counts and shares take in part of that weight.", "The remaining notes are on the crystal's structure and ground state.", "Another structure of this formula, one from the Materials Project in space group Cm too but with its atoms arranged differently, lies 22 meV per atom below the crystal."]}, "run_times": {"this_property": ["Our DFT code, r²SCAN single point with density of states (68 atoms, 5×5×5 k-mesh, 12×12×12 k-mesh for the density of states): 24 min on 16 vCPUs (AMD EPYC)."]}}